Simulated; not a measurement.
{"series": "Ions by the loss of Cl from MHCl2, in the gas", "what_changes": "the central atom, M", "about": "These values are gathered from the members' own records, and the series may have further members that aren't given here. A pair of members is compared in the methods that have both. The methods disagree on it if two put it in opposite orders, each by more than any stated margin, and it's otherwise too close to tell if one is within that margin. Signs are counted likewise. A percentage is null where the mean size is within the margin. Agreement between methods doesn't show that they're right.", "quantities": [{"quantity": "the threshold at 0 K of dissociative attachment, with the electron on what is lost, in eV", "methods_and_checks": ["A threshold is the least energy that an electron has to bring for the parts at rest, with no barrier or resonance calculated, and a negative one means that the step gives out energy. Single points in PySCF, in a triple-zeta basis with diffuse functions (quadruple zeta for CCSD(T)), on ωB97X-D3(BJ) structures, with a shared spin–orbit shift and, unless the value is vertical, zero-point energy. A member may never have been made. Each ion has the lowest form that any start reached. Other isomers weren't searched for, and may lie lower. Thresholds of attachment aren't checked against measurements."], "members": [{"member": "e⁻ + ScHCl2 → ScHCl + Cl⁻", "ωB97M-V": 1.58, "PBE0-D3(BJ)": 1.64, "r²SCAN-D4": 1.7, "B2GP-PLYP-D3(BJ)": 1.75, "CCSD(T)": 1.82}, {"member": "e⁻ + YHCl2 → YHCl + Cl⁻", "ωB97M-V": 1.83, "PBE0-D3(BJ)": 1.77, "r²SCAN-D4": 1.78, "B2GP-PLYP-D3(BJ)": 1.82, "CCSD(T)": 1.87}, {"member": "e⁻ + LaHCl2 → LaHCl + Cl⁻", "ωB97M-V": 1.83, "PBE0-D3(BJ)": 1.73, "r²SCAN-D4": 1.71, "B2GP-PLYP-D3(BJ)": 1.78, "CCSD(T)": 1.77}, {"member": "e⁻ + TiHCl2 → TiHCl + Cl⁻", "ωB97M-V": 0.99, "PBE0-D3(BJ)": 1.1, "r²SCAN-D4": 1.23, "B2GP-PLYP-D3(BJ)": 1.15, "CCSD(T)": 1.25}, {"member": "e⁻ + ZrHCl2 → ZrHCl + Cl⁻", "ωB97M-V": 1.76, "PBE0-D3(BJ)": 1.74, "r²SCAN-D4": 1.75, "B2GP-PLYP-D3(BJ)": 1.87, "CCSD(T)": 1.87}, {"member": "e⁻ + HfHCl2 → HfHCl + Cl⁻", "note": "In ωB97M-V, HfHCl is a mixture of spins (⟨S²⟩ is 0.26, against 0.00 for a pure singlet), and no energy is corrected for that.", "ωB97M-V": 1.72, "PBE0-D3(BJ)": 1.88, "r²SCAN-D4": 1.97, "B2GP-PLYP-D3(BJ)": 1.93, "CCSD(T)": 1.78}, {"member": "e⁻ + TaHCl2 → TaHCl + Cl⁻", "note": "The doublet of TaHCl lies too close to its quartet to be sure of its spin.", "ωB97M-V": 1.71, "PBE0-D3(BJ)": 1.72, "r²SCAN-D4": 1.76, "B2GP-PLYP-D3(BJ)": 1.82, "CCSD(T)": 1.75}, {"member": "e⁻ + MoHCl2 → MoHCl + Cl⁻", "ωB97M-V": 0.35, "PBE0-D3(BJ)": 0.4, "r²SCAN-D4": 0.44, "B2GP-PLYP-D3(BJ)": 0.46, "CCSD(T)": 0.4}, {"member": "e⁻ + WHCl2 → WHCl + Cl⁻", "ωB97M-V": 0.94, "PBE0-D3(BJ)": 0.96, "r²SCAN-D4": 0.98, "B2GP-PLYP-D3(BJ)": 1.06, "CCSD(T)": 0.95}, {"member": "e⁻ + RuHCl2 → RuHCl + Cl⁻", "note": "The methods disagree on the spin of RuHCl: the triplet is lower in ωB97M-V, by up to 0.05 eV. The relaxed RuHCl is taken as the quintet in every method.", "ωB97M-V": 0.22, "PBE0-D3(BJ)": 0.36, "r²SCAN-D4": 0.53, "B2GP-PLYP-D3(BJ)": 0.33, "CCSD(T)": 0.29}, {"member": "e⁻ + CoHCl2 → CoHCl + Cl⁻", "note": "In the reference determinant of CCSD(T), CoHCl2 is a mixture of spins (⟨S²⟩ is 2.32, against 2.00 for a pure triplet), which makes CCSD(T) and B2GP-PLYP-D3(BJ) less sure.", "ωB97M-V": -0.94, "PBE0-D3(BJ)": -0.78, "r²SCAN-D4": -0.29, "B2GP-PLYP-D3(BJ)": -1.15, "CCSD(T)": -0.71}, {"member": "e⁻ + RhHCl2 → RhHCl + Cl⁻", "note": "The methods disagree on the spin of RhHCl2: the singlet is lower in B2GP-PLYP-D3(BJ), by up to 0.03 eV. The relaxed RhHCl2 is taken as the triplet in every method.", "ωB97M-V": -0.74, "PBE0-D3(BJ)": -0.48, "r²SCAN-D4": -0.2, "B2GP-PLYP-D3(BJ)": -0.65, "CCSD(T)": -0.56}, {"member": "e⁻ + IrHCl2 → IrHCl + Cl⁻", "ωB97M-V": 0.12, "PBE0-D3(BJ)": 0.34, "r²SCAN-D4": 0.55, "B2GP-PLYP-D3(BJ)": 0.26, "CCSD(T)": 0.25}, {"member": "e⁻ + BHCl2 → BHCl + Cl⁻", "ωB97M-V": 1.71, "PBE0-D3(BJ)": 1.65, "r²SCAN-D4": 1.53, "B2GP-PLYP-D3(BJ)": 1.63, "CCSD(T)": 1.65}, {"member": "e⁻ + AlHCl2 → AlHCl + Cl⁻", "ωB97M-V": 1.53, "PBE0-D3(BJ)": 1.4, "r²SCAN-D4": 1.4, "B2GP-PLYP-D3(BJ)": 1.49, "CCSD(T)": 1.54}, {"member": "e⁻ + GaHCl2 → GaHCl + Cl⁻", "ωB97M-V": 0.74, "PBE0-D3(BJ)": 0.75, "r²SCAN-D4": 0.72, "B2GP-PLYP-D3(BJ)": 0.8, "CCSD(T)": 0.83}, {"member": "e⁻ + InHCl2 → InHCl + Cl⁻", "ωB97M-V": 0.37, "PBE0-D3(BJ)": 0.34, "r²SCAN-D4": 0.29, "B2GP-PLYP-D3(BJ)": 0.35, "CCSD(T)": 0.4}, {"member": "e⁻ + SiHCl2 → SiHCl + Cl⁻", "ωB97M-V": -0.34, "PBE0-D3(BJ)": 0.01, "r²SCAN-D4": 0.11, "B2GP-PLYP-D3(BJ)": -0.14, "CCSD(T)": -0.24}, {"member": "e⁻ + GeHCl2 → GeHCl + Cl⁻", "ωB97M-V": -1.05, "PBE0-D3(BJ)": -0.83, "r²SCAN-D4": -0.77, "B2GP-PLYP-D3(BJ)": -0.94, "CCSD(T)": -1.0}, {"member": "e⁻ + SnHCl2 → SnHCl + Cl⁻", "ωB97M-V": -1.13, "PBE0-D3(BJ)": -1.0, "r²SCAN-D4": -0.93, "B2GP-PLYP-D3(BJ)": -1.13, "CCSD(T)": -1.15}, {"member": "e⁻ + NHCl2 → NHCl + Cl⁻", "ωB97M-V": -1.56, "PBE0-D3(BJ)": -1.57, "r²SCAN-D4": -1.7, "B2GP-PLYP-D3(BJ)": -1.61, "CCSD(T)": -1.56}, {"member": "e⁻ + PHCl2 → PHCl + Cl⁻", "ωB97M-V": -0.2, "PBE0-D3(BJ)": -0.21, "r²SCAN-D4": -0.29, "B2GP-PLYP-D3(BJ)": -0.28, "CCSD(T)": -0.25}, {"member": "e⁻ + AsHCl2 → AsHCl + Cl⁻", "ωB97M-V": -0.43, "PBE0-D3(BJ)": -0.35, "r²SCAN-D4": -0.41, "B2GP-PLYP-D3(BJ)": -0.41, "CCSD(T)": -0.41}, {"member": "e⁻ + SbHCl2 → SbHCl + Cl⁻", "ωB97M-V": -0.31, "PBE0-D3(BJ)": -0.23, "r²SCAN-D4": -0.27, "B2GP-PLYP-D3(BJ)": -0.26, "CCSD(T)": -0.25}], "agreement": {"margin": 0.05, "all methods": {"on_each_member's_sign": {"agree": 23, "disagree": 1}, "on_each_pair's_order": {"agree": 238, "disagree": 16, "too_close_to_tell": 22}}, "PBE0-D3(BJ) against ωB97M-V": {"on_each_member's_sign": {"agree": 23, "disagree": 0, "too_close_to_tell": 1}, "on_each_pair's_order": {"agree": 251, "disagree": 3, "too_close_to_tell": 22}, "mean_difference": 0.0683, "mean_absolute_difference_as_percent_of_the_mean_size": 10.3, "mean_absolute_difference_in_changes_between_members_as_percent_of_their_mean_size": 10.7}, "r²SCAN-D4 against ωB97M-V": {"on_each_member's_sign": {"agree": 23, "disagree": 1}, "on_each_pair's_order": {"agree": 243, "disagree": 12, "too_close_to_tell": 21}, "mean_difference": 0.12, "mean_absolute_difference_as_percent_of_the_mean_size": 18.8, "mean_absolute_difference_in_changes_between_members_as_percent_of_their_mean_size": 20.3}, "B2GP-PLYP-D3(BJ) against ωB97M-V": {"on_each_member's_sign": {"agree": 24, "disagree": 0}, "on_each_pair's_order": {"agree": 252, "disagree": 6, "too_close_to_tell": 18}, "mean_difference": 0.0513, "mean_absolute_difference_as_percent_of_the_mean_size": 9.6, "mean_absolute_difference_in_changes_between_members_as_percent_of_their_mean_size": 9.2}, "CCSD(T) against ωB97M-V": {"on_each_member's_sign": {"agree": 24, "disagree": 0}, "on_each_pair's_order": {"agree": 252, "disagree": 3, "too_close_to_tell": 21}, "mean_difference": 0.0663, "mean_absolute_difference_as_percent_of_the_mean_size": 8.2, "mean_absolute_difference_in_changes_between_members_as_percent_of_their_mean_size": 7.8}}}, {"quantity": "the threshold at 0 K of dissociative ionisation, in eV", "methods_and_checks": ["A threshold is the least energy that an electron has to bring for the parts at rest, with no barrier or resonance calculated, and a negative one means that the step gives out energy. Single points in PySCF, in a triple-zeta basis with diffuse functions (quadruple zeta for CCSD(T)), on ωB97X-D3(BJ) structures, with a shared spin–orbit shift and, unless the value is vertical, zero-point energy. A member may never have been made. Each ion has the lowest form that any start reached. Other isomers weren't searched for, and may lie lower. The check that follows covers only the members that are marked as within it. On 16 measured thresholds of dissociative ionisation (of halomethanes, three hydrides and three carbonyls), ωB97M-V is off by a mean of 0.25 eV (2.1%), which passes the limit of 3% that was set beforehand, as do its trends."], "members": [{"member": "e⁻ + ScHCl2 → ScHCl⁺ + Cl + 2 e⁻", "ωB97M-V": 12.11, "PBE0-D3(BJ)": 12.09, "r²SCAN-D4": 12.12, "B2GP-PLYP-D3(BJ)": 12.2, "CCSD(T)": 12.26}, {"member": "e⁻ + YHCl2 → YHCl⁺ + Cl + 2 e⁻", "ωB97M-V": 11.76, "PBE0-D3(BJ)": 11.68, "r²SCAN-D4": 11.72, "B2GP-PLYP-D3(BJ)": 11.74, "CCSD(T)": 11.8}, {"member": "e⁻ + LaHCl2 → LaHCl⁺ + Cl + 2 e⁻", "ωB97M-V": 11.12, "PBE0-D3(BJ)": 11.06, "r²SCAN-D4": 11.1, "B2GP-PLYP-D3(BJ)": 11.09, "CCSD(T)": 11.06}, {"member": "e⁻ + TiHCl2 → TiHCl⁺ + Cl + 2 e⁻", "ωB97M-V": 12.39, "PBE0-D3(BJ)": 12.41, "r²SCAN-D4": 12.53, "B2GP-PLYP-D3(BJ)": 12.47, "CCSD(T)": 12.55}, {"member": "e⁻ + ZrHCl2 → ZrHCl⁺ + Cl + 2 e⁻", "ωB97M-V": 12.36, "PBE0-D3(BJ)": 12.34, "r²SCAN-D4": 12.42, "B2GP-PLYP-D3(BJ)": 12.4, "CCSD(T)": 12.41}, {"member": "e⁻ + HfHCl2 → HfHCl⁺ + Cl + 2 e⁻", "ωB97M-V": 12.58, "PBE0-D3(BJ)": 12.53, "r²SCAN-D4": 12.66, "B2GP-PLYP-D3(BJ)": 12.57, "CCSD(T)": 12.58}, {"member": "e⁻ + TaHCl2 → TaHCl⁺ + Cl + 2 e⁻", "ωB97M-V": 12.74, "PBE0-D3(BJ)": 12.72, "r²SCAN-D4": 12.79, "B2GP-PLYP-D3(BJ)": 12.73, "CCSD(T)": 12.75}, {"member": "e⁻ + MoHCl2 → MoHCl⁺ (rearranged) + Cl + 2 e⁻", "note": "MoHCl⁺ has 1 stretched or broken Mo–H bond (3.12 Å) and 1 new Cl–H contact at a bonding distance (1.29 Å). So this value isn't comparable with an intact ion's.", "ωB97M-V": 11.99, "PBE0-D3(BJ)": 12.02, "r²SCAN-D4": 12.35, "B2GP-PLYP-D3(BJ)": 12.05, "CCSD(T)": 12.01}, {"member": "e⁻ + WHCl2 → WHCl⁺ + Cl + 2 e⁻", "ωB97M-V": 12.7, "PBE0-D3(BJ)": 12.7, "r²SCAN-D4": 12.73, "B2GP-PLYP-D3(BJ)": 12.68, "CCSD(T)": 12.65}, {"member": "e⁻ + RuHCl2 → RuHCl⁺ + Cl + 2 e⁻", "ωB97M-V": 12.29, "PBE0-D3(BJ)": 12.32, "r²SCAN-D4": 12.45, "B2GP-PLYP-D3(BJ)": 12.28, "CCSD(T)": 12.31}, {"member": "e⁻ + CoHCl2 → CoHCl⁺ (rearranged) + Cl + 2 e⁻", "note": "CoHCl⁺ has 1 stretched or broken Co–H bond (2.92 Å) and 1 new Cl–H contact at a bonding distance (1.29 Å). So this value isn't comparable with an intact ion's. ωB97M-V is 0.39 eV from CCSD(T) for this value, so the main value is unsure. In the reference determinant of CCSD(T), CoHCl2 is a mixture of spins (⟨S²⟩ is 2.32, against 2.00 for a pure triplet), which makes CCSD(T) and B2GP-PLYP-D3(BJ) less sure.", "ωB97M-V": 11.12, "PBE0-D3(BJ)": 11.34, "r²SCAN-D4": 12.08, "B2GP-PLYP-D3(BJ)": 10.67, "CCSD(T)": 11.51}, {"member": "e⁻ + RhHCl2 → RhHCl⁺ (rearranged) + Cl + 2 e⁻", "note": "RhHCl⁺ has 1 stretched or broken Rh–H bond (3.03 Å) and 1 new Cl–H contact at a bonding distance (1.29 Å). So this value isn't comparable with an intact ion's. The methods disagree on the spin of RhHCl2: the singlet is lower in B2GP-PLYP-D3(BJ), by up to 0.03 eV. The relaxed RhHCl2 is taken as the triplet in every method. CCSD(T) is unsure, since its triples move it by 0.63 eV for this value.", "ωB97M-V": 10.71, "PBE0-D3(BJ)": 11.06, "r²SCAN-D4": 11.7, "B2GP-PLYP-D3(BJ)": 10.81, "CCSD(T)": 11.04}, {"member": "e⁻ + IrHCl2 → IrHCl⁺ + Cl + 2 e⁻", "ωB97M-V": 12.76, "PBE0-D3(BJ)": 12.83, "r²SCAN-D4": 13.04, "B2GP-PLYP-D3(BJ)": 12.81, "CCSD(T)": 12.81}, {"member": "e⁻ + BHCl2 → BHCl⁺ + Cl + 2 e⁻", "ωB97M-V": 12.73, "PBE0-D3(BJ)": 12.87, "r²SCAN-D4": 12.87, "B2GP-PLYP-D3(BJ)": 12.67, "CCSD(T)": 12.72}, {"member": "e⁻ + AlHCl2 → AlHCl⁺ + Cl + 2 e⁻", "ωB97M-V": 12.44, "PBE0-D3(BJ)": 12.46, "r²SCAN-D4": 12.55, "B2GP-PLYP-D3(BJ)": 12.4, "CCSD(T)": 12.48}, {"member": "e⁻ + GaHCl2 → GaHCl⁺ + Cl + 2 e⁻", "ωB97M-V": 11.83, "PBE0-D3(BJ)": 11.85, "r²SCAN-D4": 11.96, "B2GP-PLYP-D3(BJ)": 11.81, "CCSD(T)": 11.88}, {"member": "e⁻ + InHCl2 → InHCl⁺ + Cl + 2 e⁻", "ωB97M-V": 11.31, "PBE0-D3(BJ)": 11.26, "r²SCAN-D4": 11.36, "B2GP-PLYP-D3(BJ)": 11.25, "CCSD(T)": 11.31}, {"member": "e⁻ + SiHCl2 → SiHCl⁺ + Cl + 2 e⁻", "ωB97M-V": 12.38, "PBE0-D3(BJ)": 12.52, "r²SCAN-D4": 12.58, "B2GP-PLYP-D3(BJ)": 12.38, "CCSD(T)": 12.46}, {"member": "e⁻ + GeHCl2 → GeHCl⁺ + Cl + 2 e⁻", "ωB97M-V": 11.9, "PBE0-D3(BJ)": 11.97, "r²SCAN-D4": 12.05, "B2GP-PLYP-D3(BJ)": 11.88, "CCSD(T)": 11.95}, {"member": "e⁻ + SnHCl2 → SnHCl⁺ (rearranged) + Cl + 2 e⁻", "note": "SnHCl⁺ has 1 stretched or broken Sn–H bond (3.25 Å) and 1 new Cl–H contact at a bonding distance (1.29 Å). So this value isn't comparable with an intact ion's.", "ωB97M-V": 10.94, "PBE0-D3(BJ)": 11.02, "r²SCAN-D4": 11.25, "B2GP-PLYP-D3(BJ)": 10.85, "CCSD(T)": 10.93}, {"member": "e⁻ + NHCl2 → NHCl⁺ + Cl + 2 e⁻", "note": "The singlet of NHCl⁺ lies too close to its triplet to be sure of its spin.", "ωB97M-V": 12.47, "PBE0-D3(BJ)": 12.35, "r²SCAN-D4": 12.23, "B2GP-PLYP-D3(BJ)": 12.32, "CCSD(T)": 12.48}, {"member": "e⁻ + PHCl2 → PHCl⁺ + Cl + 2 e⁻", "ωB97M-V": 12.34, "PBE0-D3(BJ)": 12.51, "r²SCAN-D4": 12.55, "B2GP-PLYP-D3(BJ)": 12.3, "CCSD(T)": 12.32}, {"member": "e⁻ + SbHCl2 → SbHCl⁺ + Cl + 2 e⁻", "ωB97M-V": 11.74, "PBE0-D3(BJ)": 11.8, "r²SCAN-D4": 11.87, "B2GP-PLYP-D3(BJ)": 11.68, "CCSD(T)": 11.69}], "agreement": {"margin": 0.05, "all methods": {"on_each_member's_sign": {"agree": 23, "disagree": 0}, "on_each_pair's_order": {"agree": 207, "disagree": 24, "too_close_to_tell": 22}}, "PBE0-D3(BJ) against ωB97M-V": {"on_each_member's_sign": {"agree": 23, "disagree": 0}, "on_each_pair's_order": {"agree": 221, "disagree": 5, "too_close_to_tell": 27}, "mean_difference": 0.0435, "mean_absolute_difference_as_percent_of_the_mean_size": 0.7, "mean_absolute_difference_in_changes_between_members_as_percent_of_their_mean_size": 16.5}, "r²SCAN-D4 against ωB97M-V": {"on_each_member's_sign": {"agree": 23, "disagree": 0}, "on_each_pair's_order": {"agree": 216, "disagree": 15, "too_close_to_tell": 22}, "mean_difference": 0.185, "mean_absolute_difference_as_percent_of_the_mean_size": 1.8, "mean_absolute_difference_in_changes_between_members_as_percent_of_their_mean_size": 37.6}, "B2GP-PLYP-D3(BJ) against ωB97M-V": {"on_each_member's_sign": {"agree": 23, "disagree": 0}, "on_each_pair's_order": {"agree": 227, "disagree": 5, "too_close_to_tell": 21}, "mean_difference": -0.0291, "mean_absolute_difference_as_percent_of_the_mean_size": 0.5, "mean_absolute_difference_in_changes_between_members_as_percent_of_their_mean_size": 14.3}, "CCSD(T) against ωB97M-V": {"on_each_member's_sign": {"agree": 23, "disagree": 0}, "on_each_pair's_order": {"agree": 229, "disagree": 3, "too_close_to_tell": 21}, "mean_difference": 0.0543, "mean_absolute_difference_as_percent_of_the_mean_size": 0.6, "mean_absolute_difference_in_changes_between_members_as_percent_of_their_mean_size": 15.3}}}, {"quantity": "the threshold at 0 K of dissociative attachment, with the electron on what remains, in eV", "methods_and_checks": ["A threshold is the least energy that an electron has to bring for the parts at rest, with no barrier or resonance calculated, and a negative one means that the step gives out energy. Single points in PySCF, in a triple-zeta basis with diffuse functions (quadruple zeta for CCSD(T)), on ωB97X-D3(BJ) structures, with a shared spin–orbit shift and, unless the value is vertical, zero-point energy. A member may never have been made. Each ion has the lowest form that any start reached. Other isomers weren't searched for, and may lie lower. Thresholds of attachment aren't checked against measurements."], "members": [{"member": "e⁻ + ScHCl2 → ScHCl⁻ + Cl", "note": "In ωB97M-V, ScHCl⁻ is a mixture of spins (⟨S²⟩ is 0.27, against 0.00 for a pure singlet), and no energy is corrected for that.", "ωB97M-V": 4.16, "PBE0-D3(BJ)": 4.11, "r²SCAN-D4": 4.18, "B2GP-PLYP-D3(BJ)": 4.32, "CCSD(T)": 4.21}, {"member": "e⁻ + YHCl2 → YHCl⁻ + Cl", "ωB97M-V": 4.26, "PBE0-D3(BJ)": 4.25, "r²SCAN-D4": 4.42, "B2GP-PLYP-D3(BJ)": 4.2, "CCSD(T)": 4.04}, {"member": "e⁻ + LaHCl2 → LaHCl⁻ + Cl", "note": "In the reference determinant of CCSD(T), LaHCl⁻ is a mixture of spins (⟨S²⟩ is 0.50, against 0.00 for a pure singlet), which makes CCSD(T) less sure.", "ωB97M-V": 4.38, "PBE0-D3(BJ)": 4.33, "r²SCAN-D4": 4.27, "B2GP-PLYP-D3(BJ)": 4.27, "CCSD(T)": 4.11}, {"member": "e⁻ + TiHCl2 → TiHCl⁻ + Cl", "note": "The methods disagree on the spin of TiHCl⁻: the doublet is lower in ωB97M-V, by up to 0.10 eV. The relaxed TiHCl⁻ is taken as the quartet in every method.", "ωB97M-V": 3.67, "PBE0-D3(BJ)": 3.6, "r²SCAN-D4": 3.72, "B2GP-PLYP-D3(BJ)": 3.82, "CCSD(T)": 3.91}, {"member": "e⁻ + ZrHCl2 → ZrHCl⁻ + Cl", "ωB97M-V": 4.23, "PBE0-D3(BJ)": 4.34, "r²SCAN-D4": 4.37, "B2GP-PLYP-D3(BJ)": 4.33, "CCSD(T)": 4.17}, {"member": "e⁻ + HfHCl2 → HfHCl⁻ + Cl", "ωB97M-V": 4.36, "PBE0-D3(BJ)": 4.48, "r²SCAN-D4": 4.64, "B2GP-PLYP-D3(BJ)": 4.43, "CCSD(T)": 4.27}, {"member": "e⁻ + TaHCl2 → TaHCl⁻ + Cl", "note": "The methods disagree on the spin of TaHCl⁻: the quintet is lower in PBE0-D3(BJ) and r²SCAN-D4, by up to 0.13 eV. The relaxed TaHCl⁻ is taken as the triplet in every method.", "ωB97M-V": 3.82, "PBE0-D3(BJ)": 4.06, "r²SCAN-D4": 4.24, "B2GP-PLYP-D3(BJ)": 3.94, "CCSD(T)": 3.81}, {"member": "e⁻ + MoHCl2 → MoHCl⁻ + Cl", "ωB97M-V": 2.19, "PBE0-D3(BJ)": 2.14, "r²SCAN-D4": 2.26, "B2GP-PLYP-D3(BJ)": 2.23, "CCSD(T)": 2.06}, {"member": "e⁻ + WHCl2 → WHCl⁻ + Cl", "ωB97M-V": 3.17, "PBE0-D3(BJ)": 3.06, "r²SCAN-D4": 3.16, "B2GP-PLYP-D3(BJ)": 3.24, "CCSD(T)": 3.01}, {"member": "e⁻ + RuHCl2 → RuHCl⁻ + Cl", "ωB97M-V": 1.45, "PBE0-D3(BJ)": 1.78, "r²SCAN-D4": 2.0, "B2GP-PLYP-D3(BJ)": 1.55, "CCSD(T)": 1.55}, {"member": "e⁻ + CoHCl2 → CoHCl⁻ + Cl", "note": "In the reference determinant of CCSD(T), CoHCl2 is a mixture of spins (⟨S²⟩ is 2.32, against 2.00 for a pure triplet), which makes CCSD(T) and B2GP-PLYP-D3(BJ) less sure.", "ωB97M-V": 0.55, "PBE0-D3(BJ)": 0.78, "r²SCAN-D4": 1.07, "B2GP-PLYP-D3(BJ)": 0.13, "CCSD(T)": 0.8}, {"member": "e⁻ + RhHCl2 → RhHCl⁻ + Cl", "note": "The methods disagree on the spin of RhHCl2: the singlet is lower in B2GP-PLYP-D3(BJ), by up to 0.03 eV. The relaxed RhHCl2 is taken as the triplet in every method.", "ωB97M-V": 0.63, "PBE0-D3(BJ)": 0.86, "r²SCAN-D4": 1.22, "B2GP-PLYP-D3(BJ)": 0.67, "CCSD(T)": 0.76}, {"member": "e⁻ + IrHCl2 → IrHCl⁻ + Cl", "ωB97M-V": 0.98, "PBE0-D3(BJ)": 1.26, "r²SCAN-D4": 1.45, "B2GP-PLYP-D3(BJ)": 1.07, "CCSD(T)": 1.05}, {"member": "e⁻ + BHCl2 → BHCl⁻ + Cl", "ωB97M-V": 4.56, "PBE0-D3(BJ)": 4.65, "r²SCAN-D4": 4.67, "B2GP-PLYP-D3(BJ)": 4.61, "CCSD(T)": 4.46}, {"member": "e⁻ + AlHCl2 → AlHCl⁻ + Cl", "ωB97M-V": 3.47, "PBE0-D3(BJ)": 3.43, "r²SCAN-D4": 3.58, "B2GP-PLYP-D3(BJ)": 3.52, "CCSD(T)": 3.45}, {"member": "e⁻ + GaHCl2 → GaHCl⁻ + Cl", "ωB97M-V": 2.33, "PBE0-D3(BJ)": 2.39, "r²SCAN-D4": 2.45, "B2GP-PLYP-D3(BJ)": 2.42, "CCSD(T)": 2.37}, {"member": "e⁻ + InHCl2 → InHCl⁻ + Cl", "ωB97M-V": 1.76, "PBE0-D3(BJ)": 1.75, "r²SCAN-D4": 1.78, "B2GP-PLYP-D3(BJ)": 1.69, "CCSD(T)": 1.69}, {"member": "e⁻ + SiHCl2 → SiHCl⁻ + Cl", "ωB97M-V": 2.2, "PBE0-D3(BJ)": 2.24, "r²SCAN-D4": 2.31, "B2GP-PLYP-D3(BJ)": 2.25, "CCSD(T)": 2.15}, {"member": "e⁻ + GeHCl2 → GeHCl⁻ + Cl", "ωB97M-V": 1.29, "PBE0-D3(BJ)": 1.35, "r²SCAN-D4": 1.38, "B2GP-PLYP-D3(BJ)": 1.32, "CCSD(T)": 1.24}, {"member": "e⁻ + SnHCl2 → SnHCl⁻ + Cl", "ωB97M-V": 1.05, "PBE0-D3(BJ)": 1.07, "r²SCAN-D4": 1.12, "B2GP-PLYP-D3(BJ)": 1.0, "CCSD(T)": 0.97}, {"member": "e⁻ + NHCl2 → NHCl⁻ + Cl", "ωB97M-V": 0.8, "PBE0-D3(BJ)": 0.89, "r²SCAN-D4": 0.82, "B2GP-PLYP-D3(BJ)": 0.7, "CCSD(T)": 0.71}, {"member": "e⁻ + PHCl2 → PHCl⁻ + Cl", "ωB97M-V": 1.92, "PBE0-D3(BJ)": 1.97, "r²SCAN-D4": 1.98, "B2GP-PLYP-D3(BJ)": 1.88, "CCSD(T)": 1.81}, {"member": "e⁻ + SbHCl2 → SbHCl⁻ + Cl", "ωB97M-V": 1.63, "PBE0-D3(BJ)": 1.71, "r²SCAN-D4": 1.76, "B2GP-PLYP-D3(BJ)": 1.67, "CCSD(T)": 1.62}], "agreement": {"margin": 0.05, "all methods": {"on_each_member's_sign": {"agree": 23, "disagree": 0}, "on_each_pair's_order": {"agree": 230, "disagree": 13, "too_close_to_tell": 10}}, "PBE0-D3(BJ) against ωB97M-V": {"on_each_member's_sign": {"agree": 23, "disagree": 0}, "on_each_pair's_order": {"agree": 243, "disagree": 2, "too_close_to_tell": 8}, "mean_difference": 0.0713, "mean_absolute_difference_as_percent_of_the_mean_size": 4.1, "mean_absolute_difference_in_changes_between_members_as_percent_of_their_mean_size": 8.4}, "r²SCAN-D4 against ωB97M-V": {"on_each_member's_sign": {"agree": 23, "disagree": 0}, "on_each_pair's_order": {"agree": 235, "disagree": 10, "too_close_to_tell": 8}, "mean_difference": 0.173, "mean_absolute_difference_as_percent_of_the_mean_size": 7.2, "mean_absolute_difference_in_changes_between_members_as_percent_of_their_mean_size": 12.8}, "B2GP-PLYP-D3(BJ) against ωB97M-V": {"on_each_member's_sign": {"agree": 23, "disagree": 0}, "on_each_pair's_order": {"agree": 243, "disagree": 3, "too_close_to_tell": 7}, "mean_difference": 0.0174, "mean_absolute_difference_as_percent_of_the_mean_size": 3.6, "mean_absolute_difference_in_changes_between_members_as_percent_of_their_mean_size": 7.3}, "CCSD(T) against ωB97M-V": {"on_each_member's_sign": {"agree": 23, "disagree": 0}, "on_each_pair's_order": {"agree": 241, "disagree": 6, "too_close_to_tell": 6}, "mean_difference": -0.0278, "mean_absolute_difference_as_percent_of_the_mean_size": 4.1, "mean_absolute_difference_in_changes_between_members_as_percent_of_their_mean_size": 8.8}}}]}